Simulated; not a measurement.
{"formula": "Rb2HgCdCl6", "space_group": "I4/m", "property": "electric field gradients and quadrupole couplings", "method": {"name": "r²SCAN+rVV10", "program": "dft", "known_error": "These runs use's own PAW data, which differ from the ground state's."}, "notes": ["The gradients are for atoms at rest. Vzz is the tensor's principal value of largest size. A coupling is the size of eQVzz/h, for the isotope's tabulated quadrupole moment Q (Stone, IAEA, INDC(NDS)-0833, 2021). A site's number counts its element's sites in the structure's order.", "Spin–orbit coupling is left out, which can move the gradients at and beside Hg. In our tests it moved some heavy elements' by next to nothing, and Bi's in Bi₂Se₃ by over half.", "We haven't compared a gradient at Hg with measurement, so the known error doesn't cover it.", "The remaining notes are on the crystal's structure and ground state.", "The gap of a halide in r²SCAN+rVV10 is typically 25 to 35% too narrow, by our tests."], "values": {"sites": {"Rb": {"Vzz_1e21_V_per_m2": -2.44, "asymmetry": 0.0, "isotope": "87Rb", "quadrupole_coupling_size_MHz": 7.88, "highest_NQR_line_MHz": 3.94}, "Hg": {"Vzz_1e21_V_per_m2": 12.0, "asymmetry": 0.01, "Vzz_axis": "along c (towards a neighbouring Cl)", "isotope": "201Hg", "quadrupole_coupling_size_MHz": 113, "highest_NQR_line_MHz": 56.3}, "Cd": {"Vzz_1e21_V_per_m2": -0.29, "asymmetry": 0.14}, "Cl1": {"Vzz_1e21_V_per_m2": 12.0, "asymmetry": 0.0, "isotope": "35Cl", "quadrupole_coupling_size_MHz": 23.7, "highest_NQR_line_MHz": 11.9}, "Cl2": {"Vzz_1e21_V_per_m2": 14.0, "asymmetry": 0.06, "isotope": "35Cl", "quadrupole_coupling_size_MHz": 27.6, "highest_NQR_line_MHz": 13.8}}}, "structure": {"cell": {"a": 7.178, "c": 10.756}, "sites": [["Rb", "4d", 0, 0.5, 0.25], ["Hg", "2a", 0, 0, 0], ["Cd", "2b", 0, 0, 0.5], ["Cl", "4e", 0, 0, 0.2564], ["Cl", "8h", 0.1911, 0.3094, 0]], "relaxed_in": "r²SCAN+rVV10", "starting_structure": "a calculated one from the Alexandria database"}, "ground_state": {"method": "r²SCAN+rVV10", "program": "dft", "energy_above_hull_meV_per_atom": 24, "magnetic_order": "none"}, "notes_on_the_results": {"notes": ["The remaining notes are on the crystal's structure and ground state.", "The crystal's relaxation began in space group P-1 with 10 atoms in the primitive cell, and ended within 0.03 Å of the higher symmetry of space group I4/m."]}, "run_times": {"this_property": ["r²SCAN+rVV10 single point with electric field gradients (10 atoms, 144 k-points): 24 s on 4 vCPUs (Intel Xeon)."]}}